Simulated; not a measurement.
{"formula": "Mg3RhPd2In3", "space_group": "P-62m", "property": "plasma frequency and Fermi velocity", "method": {"name": "r²SCAN", "program": "The DFT code and BoltzTraP2 26.3.1", "known_error": "In our tests on 28 metals, its plasma frequencies missed the measured ones by 13% in the median and were mostly too high, most of all in the magnets Fe and FeSn, at 1.7 and 2.6 times the measured."}, "notes": ["BoltzTraP2 interpolated the bands from 1708 irreducible k-points. The sums over the Fermi surface are at 300 K, without spin–orbit coupling. The plasma frequency is Drude's, unscreened. All electrons are taken to have one mean free path λ, which isn't calculated. Correlations that make electrons heavier are left out."], "values": {"plasma_frequency_eV": 5.08, "rms_fermi_velocity_1e5_m_per_s": 6.84, "resistivity_times_mean_free_path_1e-16_ohm_m2": 14.1, "lowest_plasma_frequency_eV": 4.64, "highest_plasma_frequency_eV": 5.28, "resistivity_times_mean_free_path_along_best_axis_1e-16_ohm_m2": 13.7, "resistivity_times_mean_free_path_along_worst_axis_1e-16_ohm_m2": 15.2}, "structure": {"cell": {"a": 7.638, "c": 3.29}, "sites": [["Mg", "3f", 0.3861, 0, 0], ["Rh", "1a", 0, 0, 0], ["Pd", "2d", "1/3", "2/3", 0.5], ["In", "3g", 0.7186, 0, 0.5]], "relaxed_in": "r²SCAN", "starting_structure": "a calculated one from the Alexandria database"}, "ground_state": {"method": "r²SCAN", "program": "dft", "energy_above_hull_meV_per_atom": 35, "magnetic_order": "none"}, "notes_on_the_results": {"notes": ["The plasma frequency is 5.28 eV in the ab plane and 4.64 along c, with a root mean square of 5.08. On their own k-mesh, these sums have 0.39 states per eV and atom at the Fermi level.", "The resistivity times λ is 13.7 × 10⁻¹⁶ Ω m² in the ab plane and 15.2 along c, with a harmonic mean of 14.1."]}, "run_times": {"this_property": ["r²SCAN single point with band energies (9 atoms, 300 k-points, bands at 56 k-points): 25 s on 4 vCPUs (AMD EPYC).", "r²SCAN single point with band energies, 8 runs (9 atoms, 300 k-points): from 14 s (bands at 132 k-points) to 54 s (bands at 1,708 k-points) on 16 vCPUs (AMD EPYC), summing to 3.0 min.", "BoltzTraP2, band interpolation and Boltzmann transport, 5 runs (9 atoms, 5 bands): from 10 s (56 irreducible k-points) to 40 s (1,708 irreducible k-points) on 4 vCPUs (AMD EPYC), summing to 86 s.", "Together these used 55 vCPU-minutes."]}}